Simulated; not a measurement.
{"formula": "La2Pt6GaSi", "space_group": "Pmmn", "property": "Bader charges", "method": {"name": "r²SCAN, with Bader's analysis of the density", "program": "our DFT code", "known_error": "In our tests on over 100 crystals, our DFT code's and VASP's mean charges of an element differed by 0.01 e in the median, and by about 0.3 e at most, in perchlorates, where our DFT code's match a calculation with all the electrons."}, "notes": ["Sites are numbered by element in the order of the structure's list, and are given only where an element's atoms differ by 0.05 e or more.", "A Bader charge is not an oxidation state: in a salt it's usually smaller, and in an alloy it also counts how the atoms share the space.", "Our own script averages the atoms' charges, and gives any maximum of the density on a bond between two like atoms of a non-metal or metalloid to those atoms.", "Electrons between the atoms, as in an electride, count as an atom's unless the density has a maximum there.", "The values leave out spin–orbit coupling."], "values": {"mean_charges_e": {"La": 1.76, "Pt": -0.9, "Ga": 0.57, "Si": 1.31}, "charges_of_unlike_sites_e": {"Pt1": -0.85, "Pt2": -1.19, "Pt3": -0.65}, "mean_basin_volumes_Å3": {"La": 20.7, "Pt": 22.4, "Ga": 13.4, "Si": 10.0}}, "structure": {"origin_choice": 2, "cell": {"a": 5.557, "b": 8.691, "c": 8.251}, "sites": [["La", "4e", 0.25, 0.5049, 0.224], ["Pt", "4e", 0.25, 0.5009, 0.6087], ["Pt", "4f", 0, 0.25, 0.0204], ["Pt", "4f", 0.0016, 0.25, 0.502], ["Ga", "2a", 0.25, 0.25, 0.7679], ["Si", "2b", 0.25, 0.75, 0.7443]], "relaxed_in": "r²SCAN", "starting_structure": "a calculated one from the Alexandria database"}, "ground_state": {"method": "r²SCAN", "program": "our DFT code", "energy_above_hull_meV_per_atom": 28, "magnetic_order": "none"}, "run_times": {"this_property": ["Our DFT code, r²SCAN single point with Bader charges (20 atoms, 250 k-points): 60 s on 16 vCPUs (Intel Xeon)."]}}